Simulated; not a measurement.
{"formula": "CaTi2O5", "space_group": "Pbam", "property": "point defect", "of": {"defect": "Tb on Ca's site"}, "method": {"name": "r²SCAN supercell at one k-point, searched from several starting structures in PBEsol, corrected for its size, and set against HSE06's band edges, with the 4f electrons of Tb held in the core, as many as Tb³⁺ has", "program": "VASP 6.6.1, with our DFT code for the band edges and the permittivity, and pydefect 0.10.1 for the correction", "known_error": "This sort of defect wasn't checked systematically, but donors' levels deeper than 0.1 eV were 0.4 eV from measured ones on average, and anion vacancies' 0.6 eV; any level at which the 4f shell of Tb gains or loses an electron is missing, and so is any charge that needs one; formation energies were 0.5 eV off for Schottky and Frenkel pairs, nearly all in halides, and a like calculation of neutral oxygen vacancies was 0.8 eV off."}, "notes": ["Charges from +1 to −1 were calculated, in a supercell of 64 atoms whose images lie 9.6 Å apart. There, at one mean-value k-point, away from Γ, VASP relaxed ten defect structures with PBEsol, and then, with r²SCAN, the best at each charge that the defect held. A relaxation stops, often at its first step in the second functional, once it is predicted to gain under 4 meV more in the first or 8 meV in the second, and that gain is counted. One that runs out of steps may have up to 50 meV left. The size correction (after Kumagai and Oba) uses a static permittivity of 15 to 44 by axis.", "The competing phases have Tb only as trivalent, so a real phase with another valence could raise the defect's least cost.", "Only the nearest neighbours are listed, so longer bonds may be left out. In such a compound of Ti, HSE06's gap may be too wide as well as too narrow, and the levels' depths err with it. The edges' error also passes into the formation energies of charged states, and of those with a shallow or localised carrier.", "The remaining notes are on the crystal's structure and ground state.", "In a wide-gap oxide of Ti, V, Nb, Ta, Mo or W, the gap in r²SCAN is typically 0 to 15% below the measured edge of absorption, by our tests."], "caution": "Some of these results are doubtful; see the notes after them.", "structure": {"cell": {"a": 7.559, "b": 8.531, "c": 5.854}, "sites": [["Ca", "4g", 0.1362, 0.3353, 0], ["Ti", "4e", 0, 0, 0.2407], ["Ti", "4h", 0.1152, 0.6424, 0.5], ["O", "4f", 0, 0.5, 0.2871], ["O", "4g", 0.1566, 0.0564, 0], ["O", "4h", 0.1585, 0.0742, 0.5], ["O", "8i", 0.1046, 0.7946, 0.2606]], "relaxed_in": "r²SCAN", "starting_structure": "a guess, made by putting other elements into another crystal's structure, and relaxing or resizing it with learned potentials"}, "values": {"host_band_gap_eV": 4.29, "stable_charges": [1], "further_charges_may_be_stable": true, "transition_levels": [], "formation_energy_with_fermi_level_at_valence_band_top_eV": {"+1": -4.08}, "formation_energy_with_fermi_level_in_mid_gap_eV": -1.93, "growth_for_these_energies": {"favours_the_defect": "most", "chemical_potentials_from_elements_at_0_K_eV": {"Tb": -3.94, "Ca": -3.04}, "in_equilibrium_with": ["solid Ti₄O₇ from the Materials Project", "solid Tb₃Ti₄O₁₂ (structure by analogy)", "solid Ca₃TbTi₄O₁₂ (structure by analogy)"]}}, "ground_state": {"method": "r²SCAN", "program": "our DFT code", "energy_above_hull_meV_per_atom": 0, "magnetic_order": "none"}, "notes_on_the_results": {"notes": ["Aligned by the mean electrostatic potential, HSE06's valence-band top lies 0.66 eV below r²SCAN's, and its conduction-band bottom 0.56 eV above r²SCAN's, whose gap is 3.07 eV with the supercell's settings. Unless it is said below, a deep level stays put while those edges move, so its depth changes by that edge's shift.", "It isn't known whether the defect can turn negative.", "At a charge of +1, it has 8 O at 2.35 to 2.49 Å, where Ca had 8 O at 2.38 to 2.62 Å. At a charge of 0 the defect has the localised electron. 40% of its orbital is on one Ti, with 40% in all on two more Ti nearby. The first Ti's 6 bonds to O, of 1.91 to 2.03 Å, lengthen by between 0.02 and 0.06 Å.", "The following capture's numbers are only for information, and aren't settled, since the energy of one of its two charges isn't. At a charge of 0 the defect can capture a hole from the valence-band top, which frees 3.72 eV. The atoms then move, by 0.8 amu^½ Å in mass-weighted distance, and give 0.63 eV to phonons, so the emission peaks at 3.09 eV. Of that relaxation, 0.32 eV is the correction for the cell's size, mostly for the ions' polarisation beyond it. The motion and its forces are only those within the cell. By the forces that set off that motion, the phonons' mean energy is 82 meV, and so the Huang–Rhys factor is 7.7. That makes the band 0.54 eV wide at half its height in the cold, and 0.56 eV at 300 K. The two states' parabolas cross 3.8 eV up, which is the classical barrier to capture without light. Any error in HSE06's gap passes into these energies.", "The 4f electrons of Tb are held in the core, so any band edge, level or trapping that they would bring is left out. At a charge of −1 the extra electrons spread widely from each of the search's usual starting structures that settled in PBEsol, whose conduction band lies too low. So four distorted starting structures were relaxed again at a k-point where that band lies 0.25 eV higher. None gave a settled structure with those electrons localised in the gap. A DX centre isn't ruled out.", "An electron traps itself beside it by 0.57 eV, and in the perfect crystal by 0.43 eV, so the defect hardly binds it, and the energy and levels at a charge of 0 aren't counted.", "These numbers aren't settled, and are only for information. With the Fermi level at the valence-band top, the formation energy came out at −0.36 eV at a charge of 0. A localised carrier's energy is from an orbital of the distorted cell without it, and moves with its band edge from r²SCAN to HSE06. Counted from the valence-band top, the runs put the level (+1/0) at 3.72 eV.", "O₂ is taken as no richer than at 1000 K and 1 bar, and all else is at 0 K. With the Fermi level less than 4.08 eV above the valence-band top its energy is below zero, so it would form until it had pushed the Fermi level back."]}, "run_times": {"this_property": ["Our DFT code, r²SCAN single point (32 atoms, 24 k-points): 18 s on 4 vCPUs (AMD EPYC).", "Our DFT code, HSE06 single point with band energies (32 atoms, 16 k-points, bands at 4 k-points): 3.1 min on 16 vCPUs (AMD EPYC).", "Our DFT code, r²SCAN single point with band energies (32 atoms, 54 k-points, bands at 4 k-points): 24 s on 4 vCPUs (AMD EPYC).", "Our DFT code, r²SCAN DFPT Γ-point phonons, permittivity and Born charges with their ground state (32 atoms, 24 k-points, further k-points of its own for the field's response): 92 s on 16 vCPUs (AMD EPYC).", "pydefect, finite-size charge corrections, 17 runs: 2 to 4 s each on 4 vCPUs, summing to 43 s.", "Its runs, timed or not, include those on the perfect crystal, and any on an element, but not those behind its hull of competing phases."]}}